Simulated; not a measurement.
{"material": "amorphous Zr₄₉Hf₂₈Ta₂₃ oxide", "nominal_atomic_percent": {"Hf": 8.99, "O": 67.9, "Ta": 7.38, "Zr": 15.73}, "how_its_cells_were_made": "The learned potential PET-MAD-S 1.6 cooled 6 melts of about 100 atoms (starting temperature 4000 to 4400 K) at 87 to 98 K/ps, with its pressure corrected to DFT's, to 45% of their starting temperature, and then to 300 K in a few ps. VASP, in r²SCAN+rVV10 without spin, then relaxed each glass's atoms and volume at 0 K. Springs kept the hot anions from pairing. So fast a quench leaves more disorder than a real glass has, and the composition may really crystallise or unmix.", "cells": 6, "density": {"method": "The volume that VASP's r²SCAN+rVV10 gave after the learned potential's quench.", "known_error": "It was 4% from the measured density (root mean square) in 45 oxide glasses and dense films.", "g_per_cm3": 7.34}, "thermal_conductivity": {"method": "Calculated by the harmonic theory of Allen and Feldman, in r²SCAN+rVV10 without spin, by our plane-wave PAW DFT code. That relaxed each cell's atoms again at its volume, to 0.003 eV/Å, and found its force constants by perturbation theory, at 500 eV and Γ. They were interpolated to 4×4×4 wavevectors, with the long-ranged forces of the Born charges. A mode's diffusivity sums its couplings to the others by the heat flux, and we gave that sum's delta function a Gaussian's standard deviation of 1.1 to 1.2 meV, which is four spacings of the lower half of the modes. The modes have Bose–Einstein statistics, and the structure is frozen at every temperature. Anharmonicity, the long free paths of sound waves, any electrons' heat and a film's interfaces are left out.", "known_error": "It usually reads low, and it failed its check on films. For about 55 bulk oxide glasses at room temperature, it gave a median 0.8 of the measured value, and 0.65 to 1.1 for eight in ten. About a quarter of those were measured as diffusivities, which we multiplied by our own heat capacities. For 19 oxide and nitride films the median was 0.8 too, but that range was 0.5 to 1.6, and it predicted the changes between one laboratory's films no better than assuming none. In–Zn and In–Ga–Zn oxides read 0.45 to 0.75, and no oxide of Hf or Zr could be checked. Other temperatures are nearly unchecked, and the cold values can be much lower still, as Si₃N₄'s was at 100 K.", "numerical_tests": "In tests on three to fourteen oxide cells each, other k-points, a higher cutoff or HSE06 moved the value at 300 K by under 2%. Twice the atoms moved Al₂O₃'s by 2%, and SiO₂'s by −1 ± 8%. VASP's force constants, with our own sum, agreed within 3% in two cells.", "at_300_k_w_per_m_k": 0.869, "its_standard_error_over_the_cells": 0.03, "by_cell_at_300_k_w_per_m_k": {"1": 0.788, "2": 0.922, "3": 0.951, "4": 0.811, "5": 0.871, "6": 0.871}, "thermal_diffusivity_at_300_k_mm2_per_s": 0.345, "by_temperature_w_per_m_k": {"100 K": 0.406, "150 K": 0.578, "200 K": 0.707, "250 K": 0.801, "300 K": 0.869, "400 K": 0.954, "500 K": 1.0, "600 K": 1.03}}, "minimum_thermal_conductivity": {"method": "Cahill and Pohl's formula, for comparison, with the speeds of sound from Voigt's averages of VASP's r²SCAN+rVV10 elastic constants. For those a learned potential proposed how the ions follow a strain.", "known_error": "For about 75 oxides and nitrides, the value at 300 K was a median 1.0 times the measured one, and 0.7 to 1.6 for eight in ten. Such cells' Young's moduli average about a fifth under the measured ones, so the speeds are probably a tenth low.", "longitudinal_and_transverse_speeds_km_per_s": [5.16, 2.7], "at_300_k_w_per_m_k": 0.98, "at_high_temperature_w_per_m_k": 1.1}, "thermodynamics": {"method": "Our harmonic sums over the same r²SCAN+rVV10 modes of our DFT code, at constant volume.", "known_error": "They weren't checked against measurements. They leave out anharmonicity, expansion, the glass transition and the configurational entropy.", "heat_capacity_j_per_g_k": {"100 K": 0.137, "150 K": 0.21, "200 K": 0.268, "250 K": 0.311, "300 K": 0.343, "400 K": 0.383, "500 K": 0.406, "600 K": 0.421}, "vibrational_entropy_at_300_k_j_per_k_and_mole_of_atoms": 19.2, "zero_point_energy_mev_per_atom": 69.6}, "vibrations": {"method": "Our sums over the same harmonic r²SCAN+rVV10 modes and Allen–Feldman diffusivities of our DFT code, with the cells pooled. A participation ratio is 1 where all atoms share a mode's energy equally.", "known_error": "They weren't checked against measurements. In four cells of various glasses, VASP's wavenumbers agreed within about 5 cm⁻¹ (root mean square). So small a cell describes the lowest band poorly, and overstates a localised mode's participation ratio.", "columns": ["per cent of the modes", "their mean diffusivity in mm²/s", "per cent of the conductivity at 300 K", "their mean participation ratio at Γ", "per cent of the infrared intensity at Γ, by the Born charges of every cell"], "by_wavenumber_per_cm": {"0 to 50": [1.4, 0.911, 5.0, 0.16, 0.1], "50 to 100": [6.7, 0.489, 12.4, 0.22, 0.8], "100 to 150": [9.0, 0.4, 13.6, 0.27, 1.8], "150 to 200": [8.7, 0.361, 11.4, 0.35, 2.9], "200 to 250": [8.6, 0.321, 9.7, 0.38, 6.8], "250 to 300": [8.3, 0.304, 8.5, 0.39, 10.9], "300 to 350": [7.6, 0.296, 7.1, 0.39, 14.5], "350 to 400": [7.0, 0.308, 6.4, 0.37, 12.4], "400 to 450": [7.2, 0.315, 6.3, 0.36, 11.1], "450 to 500": [7.0, 0.298, 5.3, 0.35, 11.3], "500 to 550": [6.1, 0.279, 4.0, 0.31, 7.3], "550 to 600": [5.3, 0.289, 3.3, 0.27, 6.6], "600 to 650": [4.6, 0.307, 2.7, 0.28, 4.6], "650 to 700": [3.5, 0.275, 1.7, 0.25, 3.1], "700 to 750": [3.0, 0.288, 1.3, 0.26, 1.9], "750 to 800": [2.9, 0.223, 0.9, 0.2, 1.7], "800 to 850": [1.7, 0.148, 0.3, 0.12, 1.3], "850 to 900": [1.1, 0.07, 0.1, 0.05, 0.6], "900 to 950": [0.2, 0.03, 0.0, 0.03, 0.3]}}, "dielectric_response": {"method": "Perturbation theory in r²SCAN+rVV10 by our DFT code, on a shifted 2×2×2 mesh, with the ions' part from the harmonic modes at Γ. One soft mode can dominate that part in a cell, so these are medians over every cell.", "known_error": "These weren't themselves checked against measurements. In 356 oxide cells both constants were a median 2% above those of a method in VASP, whose static constant erred by about 25% against measured oxides. That one was 1.6 to 1.8 times too high for five of nine films with much La or Zr, and only 0.4 to 0.6 of the four highest measured constants, those of Nb₂O₅, SrTa₂O₆, LaLuO₃ and a bismuth borate.", "electronic_dielectric_constant": 4.67, "static_dielectric_constant": 22.6, "mean_born_charges_e": {"Hf": 5.14, "O": -2.54, "Ta": 5.88, "Zr": 5.19}}, "run_times": ["r²SCAN+rVV10 relaxation, perturbation theory with a field and Allen–Feldman sums in our DFT code, 6 runs (96 to 103 atoms): 513 to 1,213 s each on 16 vCPUs (AMD EPYC)."]}